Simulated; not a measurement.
{"formula": "K2RuO3", "space_group": "P6_3/m", "property": "band gap", "method": {"name": "HSE06, without phonons or spin–orbit coupling", "program": "dft", "known_error": "In our one test on a magnet of a 4d or 5d metal HSE06's gap was about 2 eV wider than the measured one, and in 44 magnetic insulators of 3d metals it missed by 0.7 eV on average."}, "notes": ["Excitations within a partly filled d shell can absorb light far below this gap.", "The remaining notes are on the crystal's structure and ground state.", "r²SCAN can choose the wrong magnetic order, or give one to a crystal that really has none."], "caution": "The crystal's structure or ground state is in some doubt; see the notes after the results.", "structure": {"cell": {"a": 6.381, "c": 7.197}, "sites": [["K", "2b", 0, 0, 0], ["K", "2c", "1/3", "2/3", 0.25], ["Ru", "2d", "2/3", "1/3", 0.25], ["O", "6h", 0.3595, 0.1016, 0.25]], "relaxed_in": "r²SCAN", "starting_structure": "a calculated one from the Open Quantum Materials Database"}, "values": {"band_gap_eV": 3.39, "gap_type": "direct", "valence_top_at": "L", "conduction_bottom_at": "L", "least_direct_gap_eV": 3.39}, "ground_state": {"method": "r²SCAN", "program": "dft", "energy_above_hull_meV_per_atom": 21, "band_gap_eV": 1.97, "magnetic_order": "antiferromagnetic"}, "notes_on_the_results": {"notes": ["The valence bands are as high at H, to within 0.01 eV.", "The remaining notes are on the crystal's structure and ground state.", "The crystal's relaxation began in space group P-3 with 12 atoms in the primitive cell, and ended within 0.03 Å of the higher symmetry of space group P6_3/m.", "The ground state leaves out spin–orbit coupling, which is strong on Ru, and can change or remove the moments, and with them the order and any gap."]}, "run_times": {"this_property": ["HSE06 single point with band energies (12 atoms, 36 k-points, bands at 3 k-points, spin-polarised): 76 s on 16 vCPUs (Intel Xeon)."]}}